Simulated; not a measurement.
{"formula": "KZr(HPO4)(PO4)", "space_group": "P2/c", "property": "band gap", "method": {"name": "HSE06, without phonons or spin–orbit coupling, but for the values that name the coupling", "program": "dft"}, "notes": ["Coordinates of k are in the reciprocal axes of the conventional cell."], "values": {"band_gap_eV": 6.18, "gap_type": "indirect, but nearly direct", "valence_top_at": "zone-boundary point k = (0.5, 0, 0)", "conduction_bottom_at": "Γ", "least_direct_gap_eV": 6.19, "least_direct_gap_at": "Γ", "band_gap_with_spin_orbit_eV": 6.18}, "structure": {"cell": {"a": 9.278, "b": 5.382, "c": 16.589, "beta": 114.28}, "sites": [["K", "2e", 0, 0.0244, 0.25], ["K", "2f", 0.5, 0.9381, 0.25], ["Zr", "4g", 0.2527, 0.2256, 0.4982], ["H", "4g", 0.2528, 0.4634, 0.2425], ["P", "4g", 0.1627, 0.2733, 0.111], ["P", "4g", 0.3347, 0.2747, 0.8847], ["O", "4g", 0.0126, 0.2408, 0.4098], ["O", "4g", 0.1942, 0.4925, 0.5698], ["O", "4g", 0.2263, 0.0418, 0.0839], ["O", "4g", 0.254, 0.296, 0.7846], ["O", "4g", 0.2548, 0.2913, 0.2142], ["O", "4g", 0.2639, 0.0554, 0.9161], ["O", "4g", 0.3126, 0.4857, 0.4285], ["O", "4g", 0.4874, 0.2223, 0.5865]], "relaxed_in": "r²SCAN", "starting_structure": "a calculated one from the Materials Project"}, "ground_state": {"method": "r²SCAN", "program": "dft", "energy_above_hull_meV_per_atom": 5, "band_gap_eV": 5.0, "magnetic_order": "none"}, "notes_on_the_results": {"notes": ["Spin–orbit coupling doesn't change the gap in r²SCAN on this structure, and so is taken not to change HSE06's."], "on_the_method": {"known_error": "In our tests on 19 crystals other than halides to which it gave over 6 eV, HSE06 missed the measured gap, mostly an edge of absorption, by 0.65 eV on average, and was usually too narrow."}}, "run_times": {"this_property": ["HSE06 single point with band energies (52 atoms, 8 k-points, bands at 5 k-points): 31 s on 32 vCPUs (AMD EPYC).", "r²SCAN+SOC single point with band energies (52 atoms, 12 k-points, with a search for the band edges over many further k-points): 40 s on 16 vCPUs (AMD EPYC).", "Together these used 27 vCPU-minutes.", "Of these, the runs added for a study of the band edges with spin–orbit coupling (methods run: r²SCAN+SOC) used 11 vCPU-minutes.", "A calculation may also rest on runs that weren't added for it."]}}